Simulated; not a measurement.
{"formula": "PbTe", "space_group": "Fm-3m", "property": "point defect", "of": {"defect": "interstitial Pb"}, "method": {"name": "HSE06 supercell at one k-point, with the atoms held where r²SCAN+rVV10 left them after a search in PBEsol, and corrected for its size", "program": "VASP 6.6.1, with our DFT code for the band gap and the permittivities, our DFT code for the step to the valence-band top, and pydefect 0.10.1 for the correction", "known_error": "This sort of defect wasn't checked systematically, but donors' levels deeper than 0.1 eV were 0.3 eV from measured ones on average, and anion vacancies' 0.5 eV. Any check of this hybrid's levels against measurement, here or in the notes, used r²SCAN's step from the supercell's highest filled level to the valence-band top. None was repeated with the hybrid's own step, which is used here. That step is calculated in our DFT code, and is taken to be the same in VASP."}, "notes": ["Only the nearest neighbours are listed, so longer bonds may be left out.", "The remaining notes are on the crystal's structure and ground state.", "The ground state's two gaps alone don't show whether spin–orbit coupling has inverted the bands.", "Without spin–orbit coupling, the gap in r²SCAN+rVV10 of a compound of Pb, Bi or Po can be far wider than the real one, as it is in PbTe and Bi₂Te₃.", "With spin–orbit coupling a gap in r²SCAN+rVV10 is usually too narrow, unless the bands are inverted, so it needn't be nearer the real one than the gap without."], "caution": "Some of these results are doubtful; see the notes after them.", "structure": {"cell": {"a": 6.49}, "sites": [["Pb", "4a", 0, 0, 0], ["Te", "4b", 0.5, 0.5, 0.5]], "relaxed_in": "r²SCAN+rVV10", "starting_structure": "a calculated one from the Materials Project"}, "values": {"host_band_gap_eV": 1.15, "stable_charges": [2, 0], "further_charges_may_be_stable": true, "transition_levels": [{"charges": "+2/0", "above_valence_band_eV": 0.98, "below_conduction_band_eV": 0.17}]}, "ground_state": {"method": "r²SCAN+rVV10", "program": "our DFT code", "energy_above_hull_meV_per_atom": 0, "magnetic_order": "none"}, "notes_on_the_results": {"notes": ["Charges from +4 to 0 were calculated, in a supercell of 54 atoms whose images lie 13.8 Å apart. There, at one mean-value k-point, away from Γ, VASP relaxed twelve defect structures with PBEsol, and then, with r²SCAN+rVV10, the best at each charge that the defect held. A relaxation stops, often at its first step in the second functional, once it is predicted to gain under 4 meV more in the first or 8 meV in the second, and that gain is counted. One that runs out of steps may have up to 50 meV left. The size correction (after Kumagai and Oba) uses a static permittivity of over 200.", "VASP then ran HSE06 on five of the defect's structures and on the perfect cell, with the atoms held. Those are the states that were stable in r²SCAN or might become so, and the hybrid hasn't tested any other charge. The valence-band top is the perfect cell's highest level, moved by HSE06's own step from its k-point to the true top, and the gap of 1.1 eV is HSE06's by our DFT code. These values leave out spin–orbit coupling, which narrows the ground state's gap by 0.93 eV. The step from the perfect cell's highest filled level to the valence-band top is 0.33 eV, by two HSE06 runs in our DFT code on r²SCAN+rVV10's structures: the perfect supercell at its one k-point, and the crystal's own cell on a k-mesh. Having only one k-point shifts that level, usually downwards through the exact exchange, and counting the step from it cancels that error.", "As the Fermi level rises through the gap, the defect's charge goes from +2 to 0. (+2/0) lies 0.98 eV above the valence-band top and 0.17 eV below the conduction-band bottom. It takes more than one electron at once, but there the charge +1 lies 0.08 eV higher, so near that a negative U isn't shown. No negative state was found to be stable in the gap.", "Counting from the valence-band top, the study from r²SCAN+rVV10's energies, in the same gap, has (+2/0) at 0.99 eV.", "At a charge of +2, it has 4 Te at 3.04 to 3.11 Å and 4 Pb at 3.23 to 3.28 Å. At a charge of 0, it has 4 Pb at 3.00 to 3.43 Å and 3 Te at 3.00 to 3.07 Å, and one Pb atom has moved 1.1 Å away from it.", "No run was made at a negative charge, since the search stops where PBEsol shows no level of the defect's own for more electrons, so such a state isn't ruled out. Not every starting structure settled in the search for a distortion that traps an electron at a charge of +4, so a lower state at a charge of +3 may have been missed.", "The remaining notes are on the crystal's structure and ground state.", "The crystal's relaxation began in space group Pnma with 8 atoms in the primitive cell, and ended within 0.03 Å of the higher symmetry of space group Fm-3m."]}, "run_times": {"this_property": ["Our DFT code, r²SCAN single point, 2 runs (2 atoms): 5 s (5×5×5 k-mesh) and 5 s (8×8×8 k-mesh) on 4 vCPUs (AMD EPYC).", "Our DFT code, r²SCAN single point with band energies, 3 runs (2 atoms): from 5 s (7×7×7 k-mesh, bands at 4 k-points) to 6 s (5×5×5 k-mesh, bands at 13 k-points) on 4 vCPUs (AMD EPYC), summing to 17 s.", "Our DFT code, HSE06 single point with band energies (2 atoms, 6×6×6 k-mesh, bands at 1 k-point): 8 s on 16 vCPUs (AMD EPYC).", "Our DFT code, r²SCAN DFPT Γ-point phonons, permittivity and Born charges with their ground state (2 atoms, 7×7×7 k-mesh, 11×11×11 k-mesh for the density and further k-points of its own for the field's response): 56 s on 4 vCPUs (AMD EPYC).", "Our DFT code, r²SCAN DFPT Γ-point phonons with their ground state (2 atoms, 11×11×11 k-mesh): 16 s on 4 vCPUs (AMD EPYC).", "pydefect, finite-size charge corrections, 18 runs: 1 to 3 s each on 4 vCPUs (AMD EPYC), summing to 33 s.", "Our DFT code, HSE06 single point of the perfect supercell for the step to the valence-band top (54 atoms, 1 k-point): 47 s on 16 vCPUs (Intel Xeon).", "Our DFT code, HSE06 single point with band edges for the step to the valence-band top (2 atoms, 392 k-points): 14 s on 16 vCPUs (Intel Xeon).", "Its runs, timed or not, include those on the perfect crystal, and the semilocal search for the defect's structures."]}}